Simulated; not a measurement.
{"material": "Pm-3m LaSn₃(111) on P6₃/mmc CuS(0001)", "family": "joints between two conductors", "design": {"substrate": "CuS", "film": "LaSn3", "fit": 1}, "method": "One abrupt interface between two stoichiometric slabs in vacuum, at 0 K, with the film strained to the substrate. Indices are on the axes of each space group's standard setting. Each crystal was relaxed beforehand in r²SCAN+rVV10 in VASP. The learned potential PET-MAD ranked its faces and endings, and with D3 chose the arrangement, and but for magnetic metals and some other magnets set the film's thinning and inner displacements and each slab's far face, which DFT holds as they are. r²SCAN+rVV10 in our DFT code (PAW, 480 eV, dipole correction) relaxed up to 6 Å on each side of the interface, and the same atoms of each slab alone, for up to three pairs of endings. The values are those of the pair with the highest work of separation less the cost of its two cuts, which is the potential's less what the bare slabs gain in DFT.", "check_against_measurements": {"summary": "The works were compared with published values for 30 pairs. The 6 pairs of solid elements, whose values rest on estimated surface energies, were 0.27 J/m² off (root mean square), but the 24 of a metal on a carbide, nitride or boride, mostly measured as liquid drops and then raised by 28% (the median by which the solid metals' calculated surface energies exceed their liquids' measured surface tensions), were 1.3 J/m² too high on average, and their differences hardly beat predicting none (1.15 against 1.26 J/m²). The work functions of 41 faces, nearly all of elements, were 0.31 eV off, and 0.11 eV too low on average. Works between other compounds, and the distance, are unchecked. About a fifth of the library was added after this comparison: most of its magnets, ordered alloys and semimetals, every crystal of over 24 atoms, and those with Pr, Nd or a noble gas.", "properties": {"work of separation": {"bar": "missed, with an error in a change of 1.18 J/m², against a bar of 0.45 and 1.44 for predicting no change", "least_change_taken_as_resolved": "1.45 J/m²"}, "contact potential": {"bar": "missed, with an error in a change of 0.41 eV, against a bar of 0.30 and 0.82 for predicting no change", "least_change_taken_as_resolved": "0.45 eV"}}}, "warnings": ["Nothing tests how far the two crystals would react in time, or whether this interface could be grown. Other faces, endings or oxygen contents can give very different values."], "substrate": {"formula": "CuS", "space_group": "P6_3/mmc", "lattice_lengths_A": [3.755, 3.755, 16.253], "face": "(0001)", "cells_in_the_ending": 1, "outer_planes_before_relaxing": "CuS, Cu at 2.3 Å", "on_the_relaxed_bare_face": "each element's outermost atom lies at a depth of 0.0 Å for S and 0.0 Å for Cu", "bare_work_function_eV": 5.64}, "film": {"formula": "LaSn3", "space_group": "Pm-3m", "lattice_lengths_A": [4.781, 4.781, 4.781], "face": "(111)", "cells_in_the_ending": 1, "outer_planes_before_relaxing": "LaSn₃, LaSn₃ at 2.8 Å", "on_the_relaxed_bare_face": "each element's outermost atom lies at a depth of 0.0 Å for Sn and 0.3 Å for La", "note": "The lattice lengths are the unstrained crystal's, and the bare levels the strained film's.", "bare_work_function_eV": 3.78}, "fit": "1 cell of LaSn₃(111) on 3 of CuS(0001), with [1-10] along [1-100], in 36.6 Å² and 56 atoms; the film is strained by −3.8% and −3.8% in the plane and +3.1% along its normal", "values": {"work_of_separation_J_per_m2": 1.27, "shortest_distance_across_A": 2.98, "contact_potential_eV": -1.86}, "standard_errors": {}, "definitions": {"work_of_separation_J_per_m2": "The energy to part the interface into two relaxed slabs, with the film still strained.", "shortest_distance_across_A": "The shortest distance between an atom of the substrate and one of the film.", "contact_potential_eV": "The film's work function less the substrate's, on the bare faces that join."}, "search": ["the learned potential PET-MAD, with D3's dispersion, relaxed 32 placings of 2 pairs of endings, and has a work of separation of 1.52 J/m² for this one", "CuS ends, before relaxing and in one cell of its face, in CuS, Cu at 2.3 Å", "LaSn₃ ends, before relaxing and in one cell of its face, in LaSn₃, LaSn₃ at 2.8 Å"], "other_endings": ["in the same DFT with CuS ending in Cu, S at 0.7 Å, S at 2.8 Å, which ranks 0.11 J/m² behind: contact potential +0.03 eV and work of separation 1.16 J/m², with a bare work function of 3.75 eV for CuS and Sn–Cu nearest across (its joined cell's furthest atom, of Sn, moved 0.18 Å)"], "bonding": "shortest distance across 2.98 Å (Sn–Cu, the film's atom first); contacts within 1.17 times their covalent radii and 0.7 Å of both atoms' shortest: Sn–Cu 8.2 per nm² at 2.98–3.06 Å, La–S 8.2 per nm² at 2.99–3.06 Å, La–Cu 8.2 per nm² at 3.10–3.12 Å", "structure": {"cell_A": [[0.0, 6.504, 0.0], [-5.632, -3.252, 0.0], [0.0, 0.0, 40.96]], "symbols": "Cu S S Cu Cu S Cu S S Cu Cu S Cu S S Cu Cu S Cu S S Cu Cu S Cu S S Cu Cu S Cu S S Cu Cu S La Sn Sn Sn La Sn Sn Sn La Sn Sn Sn La Sn Sn Sn La Sn Sn Sn", "substrate_atoms": 36, "positions_from_the_learned_potential_A": [[-3.78, 2.16, 6.68], [-3.78, -0.01, 6.88], [-3.78, 0.0, 9.06], [-1.9, 1.08, 9.75], [-3.76, 2.17, 12.06], [-1.88, 1.08, 12.06], [-1.88, 1.08, 14.38], [-3.76, 0.0, 15.08], [-3.76, 0.0, 17.19], [-3.75, 2.18, 17.85], [-1.87, 0.96, 20.49], [-3.67, 2.22, 20.14], [-0.03, 2.16, 6.68], [-0.02, -0.01, 6.88], [-0.02, 0.0, 9.06], [-3.78, -2.17, 9.75], [0.0, 2.17, 12.06], [-3.76, -2.17, 12.06], [-3.76, -2.17, 14.38], [0.0, 0.0, 15.08], [-0.0, 0.0, 17.19], [-0.01, 2.18, 17.85], [-3.86, -2.1, 20.44], [-0.08, 2.21, 20.14], [-1.9, -1.1, 6.68], [-1.9, 3.24, 6.88], [-1.9, 3.25, 9.06], [-0.02, 4.34, 9.75], [-1.88, 5.42, 12.06], [0.0, 4.34, 12.06], [0.0, 4.34, 14.38], [-1.88, 3.25, 15.08], [-1.88, 3.25, 17.18], [-1.88, 5.41, 17.85], [-5.52, 1.15, 20.49], [-1.86, 5.32, 20.14], [-0.03, 0.03, 34.02], [-2.87, -1.56, 34.26], [-2.86, 1.63, 34.27], [-5.62, 0.03, 34.28], [-1.91, 3.28, 31.29], [-4.7, 1.61, 31.41], [-4.69, -1.54, 31.42], [-1.97, 0.03, 31.42], [-3.78, 0.03, 28.59], [-0.97, 1.65, 28.59], [-0.97, 4.9, 28.59], [-3.78, 3.28, 28.59], [-0.03, 0.02, 25.88], [-2.82, 4.85, 25.7], [-2.8, 1.7, 25.7], [-0.09, 3.28, 25.7], [-1.89, 3.26, 22.47], [-4.72, 1.54, 23.09], [-4.62, -1.57, 23.07], [-1.99, 0.06, 23.09]], "relaxed_positions_A": [[-3.78, 2.16, 6.68], [-3.78, -0.01, 6.88], [-3.78, 0.0, 9.06], [-1.9, 1.08, 9.75], [-3.76, 2.17, 12.06], [-1.88, 1.08, 12.06], [-1.88, 1.08, 14.38], [-3.76, 0.0, 15.08], [-3.76, 0.0, 17.18], [-3.75, 2.17, 17.87], [-1.91, 0.94, 20.22], [-3.71, 2.2, 20.16], [-0.03, 2.16, 6.68], [-0.02, -0.01, 6.88], [-0.02, 0.0, 9.06], [-3.78, -2.17, 9.75], [0.0, 2.17, 12.06], [-3.76, -2.17, 12.06], [-3.76, -2.17, 14.38], [0.0, 0.0, 15.08], [-0.0, -0.0, 17.18], [-0.01, 2.17, 17.87], [-3.86, -2.12, 20.21], [-0.11, 2.17, 20.16], [-1.9, -1.1, 6.68], [-1.9, 3.24, 6.88], [-1.9, 3.25, 9.06], [-0.02, 4.34, 9.75], [-1.88, 5.42, 12.06], [0.0, 4.34, 12.06], [0.0, 4.34, 14.38], [-1.88, 3.25, 15.08], [-1.88, 3.25, 17.18], [-1.88, 5.41, 17.88], [-5.55, 1.09, 20.3], [-1.88, 5.3, 20.16], [0.05, 0.12, 34.14], [-2.79, -1.47, 34.38], [-2.78, 1.72, 34.4], [-5.54, 0.12, 34.4], [-1.83, 3.37, 31.42], [-4.62, 1.7, 31.53], [-4.61, -1.45, 31.54], [-1.89, 0.12, 31.54], [-3.7, 0.11, 28.71], [-0.88, 1.74, 28.71], [-0.88, 4.99, 28.71], [-3.7, 3.37, 28.71], [0.03, 0.09, 25.99], [-2.78, 4.93, 25.77], [-2.76, 1.76, 25.79], [-0.03, 3.34, 25.79], [-1.95, 3.18, 22.36], [-4.75, 1.5, 23.14], [-4.63, -1.54, 23.07], [-2.01, -0.0, 23.13]], "largest_force_eV_per_A": 0.063}, "run_times": ["structure search with the learned potential PET-MAD and D3 (56 atoms): 128 s on 16 vCPUs (AMD EPYC).", "r²SCAN+rVV10 relaxation of a slab in our DFT code, 5 runs (20 to 56 atoms): 59 to 265 s each on 16 vCPUs (AMD EPYC, Intel Xeon).", "r²SCAN+rVV10 single point of a slab in our DFT code, 5 runs (20 to 56 atoms): 57 to 125 s each on 16 vCPUs (Intel Xeon)."]}